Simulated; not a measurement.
{"formula": "InAl4Sb5", "space_group": "Imm2", "property": "surface energy and band edges", "of": {"face": "(1 1 0)", "termination": "half a plane of In, with Sb at 0.46 Å beneath it as cut"}, "method": {"name": "r²SCAN+rVV10 on a slab, with HSE06 for the band edges that are marked so", "program": "dft", "known_error": "In our tests on ten faces, ionisation energies were on average 0.4 eV off in HSE06 and 0.8 in r²SCAN, and up to 1.1 and 1.7 too low (MgO), and seven faces' affinities 0.3 and 0.4 eV off on average, and up to 0.9 and 1.2; the surface energy is untested."}, "notes": ["The band edges are the crystal's own, and leave out the face's states in the gap.", "The cut leaves half of one plane on each side, and a face that ends in a whole plane can have very different values.", "The cut breaks 5.7 Al–Sb (2.67 to 2.68 Å) and 2.9 In–Sb (2.79 to 2.82 Å) bonds per nm², for the two new faces together.", "The slab is bare and stoichiometric. A learned potential (PET-OMat) chose its cut and starting positions, from which r²SCAN+rVV10 relaxed it, with its middle held. A reconstruction may have been missed.", "The remaining notes are on the crystal's structure and ground state.", "The gap in r²SCAN+rVV10 is typically 20 to 30% too narrow, by our tests.", "With spin–orbit coupling a gap in r²SCAN+rVV10 is usually too narrow, so it needn't be nearer the real one than the gap without."], "caution": "Some of these results are doubtful; see the notes after them.", "values": {"surface_energy_J_per_m2": 0.85, "ionisation_energy_eV": 4.85, "electron_affinity_eV": 3.57, "ionisation_energy_hse06_eV": 4.96, "electron_affinity_hse06_eV": 3.36, "gap_at_face_eV": 0.53, "empty_surface_states_below_conduction_bottom_eV": 0.75, "tensile_surface_stress_averaged_over_directions_N_per_m": 1.4, "outer_atoms_move_out_from_slab_middle_A": {"In": -0.83}}, "structure": {"cell": {"a": 4.401, "b": 22.021, "c": 6.23}, "sites": [["In", "2a", 0, 0, 0], ["Al", "4d", 0, 0.2021, 0.0005], ["Al", "4d", 0, 0.3975, 0.9989], ["Sb", "2b", 0, 0.5, 0.2244], ["Sb", "4d", 0, 0.1053, 0.2564], ["Sb", "4d", 0, 0.3, 0.2548]], "relaxed_in": "r²SCAN+rVV10", "starting_structure": "a calculated one, made by putting other elements into a structure from the Materials Project or the Crystallography Open Database and relaxing it with the learned potential PET-OMat", "slab": {"atoms": 100, "thickness_A": 21.6, "surface_cell": {"a": 6.23, "b": 22.46, "gamma": 90.0}}}, "ground_state": {"method": "r²SCAN+rVV10", "program": "dft", "energy_above_hull_meV_per_atom": 3, "magnetic_order": "none"}, "notes_on_the_results": {"notes": ["Relaxing forms new In–Al bonds of 2.91 Å.", "It moves In atoms by up to 1.6 Å, so the values are of a face that has rearranged, and may no longer end as it was cut.", "The values leave out spin–orbit coupling, which takes the crystal's gap from 1.28 to 1.10 eV, and can move both band edges.", "Another cut of this face gives 0.88 J/m², as the mean of its two sides."]}, "run_times": {"this_property": ["The learned potential PET-OMat, first guess at the structure, which DFT may not use (10 atoms): 9 s on 4 vCPUs (AMD EPYC).", "The learned potential PET-OMat, screening and relaxations of candidate slabs, 4 runs (at most 128 atoms): from 78 s (1 face) to 4.2 min (14 faces) on 16 vCPUs, summing to 9.2 min.", "r²SCAN+rVV10 single point, 29 runs: from 9 s (20 atoms, 36 k-points) to 7.1 min (100 atoms, 28 k-points, cell with vacuum) on 16 vCPUs (AMD EPYC), summing to 50 min.", "r²SCAN+rVV10 single point, 9 runs (10 atoms): from 12 s (48 k-points) to 32 s (140 k-points) on 4 vCPUs (AMD EPYC), summing to 2.7 min.", "r²SCAN+rVV10 relaxation in a fixed cell, 3 runs (10 atoms, 12 k-points, cell with vacuum, 4 steps): 18 to 20 s each on 4 vCPUs (AMD EPYC), summing to 57 s.", "r²SCAN+rVV10 relaxation in a fixed cell, 11 runs (cell with vacuum): from 18 s (20 atoms, 20 k-points, 4 steps) to 10 min (80 atoms, 20 k-points, 7 steps) on 16 vCPUs (AMD EPYC), summing to 23 min.", "r²SCAN+rVV10 single point with band energies, 5 runs (cell with vacuum): from 29 s (20 atoms, 35 k-points, bands at 26 k-points) to 7.0 min (80 atoms, 35 k-points, bands at 17 k-points) on 16 vCPUs (AMD EPYC), summing to 14 min.", "r²SCAN+rVV10 single point with band energies, 2 runs (10 atoms, bands at 1 k-point): 9 s (25 k-points) and 13 s (64 k-points) on 4 vCPUs (AMD EPYC).", "HSE06 single point with band energies (10 atoms, 64 k-points, bands at 3 k-points): 66 s on 16 vCPUs (AMD EPYC).", "HSE06 single point, 4 runs (cell with vacuum): from 77 s (10 atoms, 12 k-points) to 19 min (30 atoms, 8 k-points) on 16 vCPUs (AMD EPYC), summing to 24 min.", "HSE06 single point, 2 runs (60 atoms, cell with vacuum): 42 min (3 k-points) and 52 min (6 k-points) on 32 vCPUs (AMD EPYC).", "Together these used 83 vCPU-hours.", "These runs were for 8 cuts of its faces together."]}}